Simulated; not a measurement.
{"formula": "Sr3AlSbO7", "space_group": "I4mm", "property": "Bader charges", "method": {"name": "r²SCAN, with Bader's analysis of the density", "program": "our DFT code", "known_error": "In our tests on over 100 crystals, our DFT code's and VASP's mean charges of an element differed by 0.01 e in the median, and by about 0.3 e at most, in perchlorates, where our DFT code's match a calculation with all the electrons."}, "notes": ["Sites are numbered by element in the order of the structure's list, and are given only where an element's atoms differ by 0.05 e or more.", "A Bader charge is not an oxidation state: in a salt it's usually smaller, and in an alloy it also counts how the atoms share the space.", "Our own script averages the atoms' charges, and gives any maximum of the density on a bond between two like atoms of a non-metal or metalloid to those atoms.", "The values leave out spin–orbit coupling.", "The remaining notes are on the crystal's structure and ground state.", "The gap in r²SCAN is typically 20 to 30% too narrow, by our tests."], "values": {"mean_charges_e": {"Sr": 1.6, "Al": 2.57, "Sb": 3.15, "O": -1.5}, "charges_of_unlike_sites_e": {"O1": -1.6, "O2": -1.41, "O3": -1.41, "O4": -1.63, "O5": -1.41}, "mean_basin_volumes_Å3": {"Sr": 16.2, "Al": 3.5, "Sb": 8.2, "O": 13.9}}, "structure": {"cell": {"a": 3.881, "c": 20.922}, "sites": [["Sr", "2a", 0, 0, 0], ["Sr", "2a", 0, 0, 0.1633], ["Sr", "2a", 0, 0, 0.3734], ["Al", "2a", 0, 0, 0.5749], ["Sb", "2a", 0, 0, 0.7774], ["O", "2a", 0, 0, 0.4859], ["O", "2a", 0, 0, 0.6859], ["O", "2a", 0, 0, 0.8732], ["O", "4b", 0, 0.5, 0.0837], ["O", "4b", 0, 0.5, 0.2829]], "relaxed_in": "r²SCAN", "starting_structure": "a calculated one, made by putting other elements into a structure from the Materials Project or the Crystallography Open Database and relaxing it with the learned potential PET-OMat"}, "ground_state": {"method": "r²SCAN", "program": "our DFT code", "energy_above_hull_meV_per_atom": 50, "magnetic_order": "none"}, "run_times": {"this_property": ["Our DFT code, r²SCAN single point with Bader charges (12 atoms, 256 k-points): 19 s on 4 vCPUs (AMD EPYC)."]}}